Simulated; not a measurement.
{"formula": "RbAlF4", "space_group": "P4/mbm", "property": "infrared spectrum", "method": {"name": "r²SCAN, from the harmonic vibrations at Γ and the Born charges", "program": "dft", "known_error": "In our tests of r²SCAN on 200 measured infrared and Raman lines of 41 crystals, half of the frequencies were within 1.6% and nine in ten within 7%, soft ones worst, but no intensity was compared with a measurement."}, "notes": ["Only a few kinds of bond are examined in naming a mode's motion, so it may also stretch others.", "The lines are at their harmonic, transverse frequencies. Stability away from Γ wasn't calculated. Intensities are areas, averaged over directions and for a mole of the formula as it's written. A relative one has the largest as 100, and is null where symmetry forbids the line. Brackets give the direction of the field that is absorbed. Only the main shares of the kinetic energy are given.", "The remaining notes are on the crystal's structure and ground state.", "The gap of a halide in r²SCAN is typically 25 to 35% too narrow, by our tests."], "values": {"infrared_active_lines": 10, "strongest_line_cm-1": 334, "its_intensity_km_per_mol": 599, "total_intensity_km_per_mol": 1702, "highest_polar_longitudinal_frequency_cm-1": 777, "lines": [{"frequency_cm-1": 48, "symmetry": "B1u", "relative_intensity": null, "raman_active": false, "kinetic_energy": "Rb 100%"}, {"frequency_cm-1": 59, "symmetry": "Eg", "relative_intensity": null, "raman_active": true, "kinetic_energy": "F 100%"}, {"frequency_cm-1": 89, "symmetry": "A2u (∥ c)", "relative_intensity": 8, "raman_active": false, "kinetic_energy": "Rb 54%, F 39%"}, {"frequency_cm-1": 91, "symmetry": "Eu (⊥ c)", "relative_intensity": 8, "raman_active": false, "kinetic_energy": "Rb 53%, F 33%"}, {"frequency_cm-1": 105, "symmetry": "Eu (⊥ c)", "relative_intensity": 0, "raman_active": false, "kinetic_energy": "Rb 98%"}, {"frequency_cm-1": 139, "symmetry": "A1g", "relative_intensity": null, "raman_active": true, "kinetic_energy": "F 100%"}, {"frequency_cm-1": 205, "symmetry": "Eu (⊥ c)", "relative_intensity": 3, "raman_active": false, "kinetic_energy": "F 95%"}, {"frequency_cm-1": 237, "symmetry": "Eg", "relative_intensity": null, "raman_active": true, "kinetic_energy": "F 100%"}, {"frequency_cm-1": 245, "symmetry": "B1u", "relative_intensity": null, "raman_active": false, "kinetic_energy": "F 100%"}, {"frequency_cm-1": 247, "symmetry": "Eu (⊥ c)", "relative_intensity": 7, "raman_active": false, "kinetic_energy": "F 95%"}, {"frequency_cm-1": 276, "symmetry": "A1u", "relative_intensity": null, "raman_active": false, "kinetic_energy": "F 60%, Al 40%"}, {"frequency_cm-1": 334, "symmetry": "Eu (⊥ c)", "relative_intensity": 100, "raman_active": false, "kinetic_energy": "Al 53%, F 47%"}, {"frequency_cm-1": 348, "symmetry": "Eg", "relative_intensity": null, "raman_active": true, "kinetic_energy": "F 100%"}, {"frequency_cm-1": 358, "symmetry": "B2g", "relative_intensity": null, "raman_active": true, "kinetic_energy": "F 100%"}, {"frequency_cm-1": 401, "symmetry": "A2u (∥ c)", "relative_intensity": 4, "raman_active": false, "kinetic_energy": "F 84%, Al 15%"}, {"frequency_cm-1": 443, "symmetry": "B1g", "relative_intensity": null, "raman_active": true, "kinetic_energy": "F 100%", "motion": "stretches Al–F"}, {"frequency_cm-1": 459, "symmetry": "A2g", "relative_intensity": null, "raman_active": false, "kinetic_energy": "F 100%", "motion": "stretches Al–F"}, {"frequency_cm-1": 528, "symmetry": "Eu (⊥ c)", "relative_intensity": 2, "raman_active": false, "kinetic_energy": "Al 94%", "motion": "stretches Al–F"}, {"frequency_cm-1": 537, "symmetry": "A1g", "relative_intensity": null, "raman_active": true, "kinetic_energy": "F 100%", "motion": "stretches Al–F"}, {"frequency_cm-1": 582, "symmetry": "Eu (⊥ c)", "relative_intensity": 77, "raman_active": false, "kinetic_energy": "F 82%, Al 18%", "motion": "stretches Al–F"}, {"frequency_cm-1": 641, "symmetry": "A2g", "relative_intensity": null, "raman_active": false, "kinetic_energy": "F 100%", "motion": "stretches Al–F"}, {"frequency_cm-1": 664, "symmetry": "A1u", "relative_intensity": null, "raman_active": false, "kinetic_energy": "Al 60%, F 40%", "motion": "stretches Al–F"}, {"frequency_cm-1": 677, "symmetry": "A2u (∥ c)", "relative_intensity": 75, "raman_active": false, "kinetic_energy": "Al 63%, F 37%", "motion": "stretches Al–F"}]}, "structure": {"cell": {"a": 5.112, "c": 6.287}, "sites": [["Rb", "2c", 0, 0.5, 0.5], ["Al", "2a", 0, 0, 0], ["F", "4e", 0, 0, 0.2804], ["F", "4g", 0.2054, 0.7054, 0]], "relaxed_in": "r²SCAN", "starting_structure": "a measured one from the Crystallography Open Database"}, "ground_state": {"method": "r²SCAN", "program": "dft", "energy_above_hull_meV_per_atom": 0, "magnetic_order": "none"}, "notes_on_the_results": {"notes": ["By symmetry, the optical modes are 2A1g + B1g + B2g + 3Eg, seen in Raman spectra alone; 3A2u + 7Eu, seen in infrared spectra alone; and 2A1u + 2A2g + 2B1u, seen in neither.", "The Born charges, as means over directions and each element's atoms, are 1.24 for Rb, 2.92 for Al and −1.04 for F. A line's dipole needn't follow from the mean Born charges, since their principal values run from −1.60 to −0.74 for F."]}, "run_times": {"this_property": ["r²SCAN DFPT Γ-point phonons, permittivity and Born charges with their ground state (12 atoms, 64 k-points, further k-points of its own for the field's response): 22 s on 16 vCPUs (Intel Xeon)."]}}